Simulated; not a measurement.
{"formula": "BaSr2Au", "space_group": "R3m", "property": "Bader charges", "method": {"name": "r²SCAN, with Bader's analysis of the density", "program": "our DFT code", "known_error": "In our tests on over 100 crystals, our DFT code's and VASP's mean charges of an element differed by 0.01 e in the median, and by about 0.3 e at most, in perchlorates, where our DFT code's match a calculation with all the electrons."}, "notes": ["A Bader charge is not an oxidation state: in a salt it's usually smaller, and in an alloy it also counts how the atoms share the space.", "Our own script averages the atoms' charges, and gives any maximum of the density on a bond between two like atoms of a non-metal or metalloid to those atoms.", "Electrons between the atoms, as in an electride, count as an atom's unless the density has a maximum there.", "The values leave out spin–orbit coupling.", "The remaining notes are on the crystal's structure and ground state.", "r²SCAN can give a metal moments that are too large, or that the real one lacks, and can choose the wrong order."], "caution": "Some of these results are doubtful; see the notes after them.", "structure": {"cell": {"a": 4.542, "c": 32.578}, "sites": [["Ba", "3a", 0, 0, 0], ["Sr", "3a", 0, 0, 0.2197], ["Sr", "3a", 0, 0, 0.4485], ["Au", "3a", 0, 0, 0.8342]], "relaxed_in": "r²SCAN", "starting_structure": "a calculated one from the Alexandria database"}, "values": {"mean_charges_e": {"Ba": null, "Sr": 1.04, "Au": -1.97}, "mean_basin_volumes_Å3": {"Ba": 68.0, "Sr": 33.5, "Au": 54.5}, "electrons_outside_the_atoms_per_formula_unit": null}, "ground_state": {"method": "r²SCAN", "program": "our DFT code", "energy_above_hull_meV_per_atom": 23, "magnetic_order": "antiferromagnetic"}, "notes_on_the_results": {"notes": ["The density has maxima away from the nuclei, whose 0.17 electrons per formula unit belong to no atom.", "Some are so faint that a small change of the density could remove them. Ba has +0.07 e with them and about −0.10 without, so its charge is not settled.", "The basins leave out 2% of the cell, where the density is under 0.001 electrons per bohr³ or belongs to no atom.", "The remaining notes are on the crystal's structure and ground state.", "Spin–orbit coupling takes the ground state's density of states at the Fermi level from 0.12 to 1.15 per eV per atom. So large a change may come from a sharp peak, and is then unreliable."]}, "run_times": {"this_property": ["Our DFT code, r²SCAN single point with Bader charges, 2 runs (8 atoms, 121 k-points, spin-polarised): 7.7 to 10 min each on 4 vCPUs (Intel Xeon)."]}}